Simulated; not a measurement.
{"formula": "AgGaSe2", "space_group": "I-42d", "property": "point defect", "of": {"defect": "Ga on Ag's site"}, "method": {"name": "r²SCAN+rVV10 supercell at one k-point, searched from several starting structures in PBEsol, corrected for its size, and set against HSE06's band edges", "program": "VASP 6.6.1, with our DFT code for the band edges and the permittivity, and pydefect 0.10.1 for the correction"}, "notes": ["Charges from +2 to 0 were calculated, in a supercell of 48 atoms whose images lie 10.9 Å apart. There, at one mean-value k-point, away from Γ, VASP relaxed twelve defect structures with PBEsol, and then, with r²SCAN+rVV10, the best at each charge that the defect held. A relaxation stops, often at its first step in the second functional, once it is predicted to gain under 4 meV more in the first or 8 meV in the second, and that gain is counted. One that runs out of steps may have up to 50 meV left. The size correction (after Kumagai and Oba) uses a static permittivity of 10.4.", "The remaining notes are on the crystal's structure and ground state.", "r²SCAN+rVV10 puts Cu's and Ag's filled d levels too high, so such a compound's gap is typically 0.6 to 1.1 eV too narrow, and can close."], "caution": "Some of these results are doubtful; see the notes after them.", "values": {"host_band_gap_eV": 1.44, "stable_charges": [2, 1, 0], "further_charges_may_be_stable": true, "transition_levels": [{"charges": "+2/+1", "above_valence_band_eV": 0.96, "below_conduction_band_eV": 0.48}, {"charges": "+1/0", "above_valence_band_eV": 0.99, "below_conduction_band_eV": 0.44}], "formation_energy_with_fermi_level_at_valence_band_top_eV": {"+2": -0.37, "+1": 0.59, "0": 1.58}, "formation_energy_with_fermi_level_in_mid_gap_eV": 1.07, "growth_for_these_energies": {"favours_the_defect": "most", "chemical_potentials_from_elements_at_0_K_eV": {"Ga": -0.77, "Ag": 0.0}, "in_equilibrium_with": ["elemental Ag", "solid Ga₂Se₃ from the Materials Project"]}, "opposite_growth": {"chemical_potentials_from_elements_at_0_K_eV": {"Ga": -1.8, "Ag": -0.16}, "in_equilibrium_with": ["solid Ag₉GaSe₆ from the Materials Project", "solid AgSe₂ (structure by analogy)"], "adds_to_formation_energy_eV": 0.87}, "unpaired_electrons": {"+2": 0, "+1": 1, "0": 0}, "capture_of_a_carrier": {"charge_before": 1, "captures": "hole", "zero_phonon_line_eV": 0.96, "relaxation_energy_eV": 0.39, "mean_phonon_energy_meV": 19, "huang_rhys_factor": 20.5, "classical_barrier_to_nonradiative_capture_eV": 0.21, "emission_peak_if_radiative_eV": 0.57, "emission_width_at_300_K_eV": 0.34}}, "structure": {"cell": {"a": 5.989, "c": 10.916}, "sites": [["Ag", "4a", 0, 0, 0], ["Ga", "4b", 0, 0, 0.5], ["Se", "8d", 0.2813, 0.25, 0.125]], "relaxed_in": "r²SCAN+rVV10", "starting_structure": "a calculated one from the Open Quantum Materials Database"}, "ground_state": {"method": "r²SCAN+rVV10", "program": "our DFT code", "energy_above_hull_meV_per_atom": 0, "magnetic_order": "none"}, "notes_on_the_results": {"notes": ["Aligned by the mean electrostatic potential, HSE06's valence-band top lies 0.35 eV below r²SCAN+rVV10's, and its conduction-band bottom 0.27 eV above r²SCAN+rVV10's, whose gap is 0.82 eV with the supercell's settings. Unless it is said below, a deep level stays put while those edges move, so its depth changes by that edge's shift.", "At a charge of +2, it has 4 Se at 2.47 Å, where Ag had 4 Se at 2.63 Å. At a charge of +1, with one unpaired electron and 33% of the atoms' spin on one Ga, it has 4 Se at 2.61 Å, where Ag had 4 Se at 2.63 Å. At a charge of 0, it has 3 Se at 2.65 to 2.74 Å, 1 Ag at 2.75 Å and 1 Ga at 3.03 Å, where Ag had 4 Se at 2.63 Å (of which 1 Se is now 3.85 Å away), and lies 1.5 Å off the site.", "At a charge of +1 the defect can capture a hole from the valence-band top, which frees 0.96 eV. The atoms then move, by 3.7 amu^½ Å in mass-weighted distance, and give 0.39 eV to phonons, so the emission peaks at 0.57 eV. Of that relaxation, 0.04 eV is the correction for the cell's size, mostly for the ions' polarisation beyond it. The motion and its forces are only those within the cell. By the forces that set off that motion, the phonons' mean energy is 19 meV, and so the Huang–Rhys factor is 20. That makes the band 0.20 eV wide at half its height in the cold, and 0.34 eV at 300 K. The two states' parabolas cross 0.21 eV up, which is the classical barrier to capture without light. Any error in HSE06's gap passes into these energies. Stiff modes rule the phonons' mean energy, so the Huang–Rhys factor is a lower bound. In our tests in GaN, this method's emission peaks were 0.15 to 0.9 eV too low.", "No run was made at a negative charge, since the search stops where PBEsol shows no level of the defect's own for more electrons, so such a state isn't ruled out.", "With the Fermi level less than 0.18 eV above the valence-band top its energy is below zero, so it would form until it had pushed the Fermi level back.", "The charge +1 is stable by only 0.02 eV, which is within this method's error, so it may not be stable at all. Only the nearest neighbours are listed, so longer bonds may be left out.", "The remaining notes are on the crystal's structure and ground state.", "The crystal's relaxation began in space group Cc with 8 atoms in the primitive cell, and ended within 0.03 Å of the higher symmetry of space group I-42d.", "An estimate puts this formula's other structure higher. It rests on a stored DFT result in our DFT code's r²SCAN+rVV10."], "on_the_method": {"known_error": "This sort of defect wasn't checked systematically, but donors' levels deeper than 0.1 eV were 0.4 eV from measured ones on average, and anion vacancies' 0.6 eV; formation energies were 0.5 eV off for Schottky and Frenkel pairs, nearly all in halides, and a like calculation of neutral oxygen vacancies was 0.8 eV off."}}, "run_times": {"this_property": ["Our DFT code, r²SCAN single point, 2 runs (8 atoms): 10 s (60 k-points) and 26 s (200 k-points) on 4 vCPUs (AMD EPYC).", "Our DFT code, r²SCAN single point with band energies (8 atoms, 120 k-points, bands at 172 k-points): 15 s on 16 vCPUs (AMD EPYC).", "Our DFT code, r²SCAN single point with band energies, 2 runs (8 atoms): 17 s (5×5×5 k-mesh, bands at 4 k-points) and 19 s (120 k-points, bands at 5 k-points) on 4 vCPUs (AMD EPYC).", "Our DFT code, HSE06 single point with band energies (8 atoms, 75 k-points, bands at 3 k-points): 1.8 min on 16 vCPUs (AMD EPYC).", "Our DFT code, r²SCAN DFPT Γ-point phonons, permittivity and Born charges with their ground state (8 atoms, 120 k-points, further k-points of its own for the field's response): 1.8 min on 16 vCPUs (AMD EPYC).", "pydefect, finite-size charge corrections, 14 runs: 2 to 4 s each on 4 vCPUs, summing to 33 s.", "Its runs, timed or not, include those on the perfect crystal, and any on an element, but not those behind its hull of competing phases."]}}